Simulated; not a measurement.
{"formula": "Tl2CePuS4", "space_group": "P2/m", "property": "relaxed structure and formation energy", "method": {"name": "r²SCAN+rVV10", "program": "dft", "known_error": "On compounds of Pa to Cm in our tests, with or without rVV10, it missed over 50 measured formation enthalpies by 0.07 to 0.08 eV per atom and 147 volumes by 2.2% on average."}, "notes": ["A learned potential took the relaxation's first steps, and DFT finished it. No distortion of lower symmetry was looked for, except any that an order of spins or orbitals brings, so the crystal may be unstable against one.", "The values with spin–orbit coupling rest on a further run, with no atom moved and the spins started along c. All the others leave it out. With Pa to Cm we haven't tested the coupling's effect on the formation energy against measurement, and it can differ much between functionals and between programs.", "The hull is built from a list of measured and predicted phases of these elements, in the same method. Most of those were relaxed by a learned potential and then loosely by DFT, which in a few left the potential's cell as it was.", "In our tests the cohesive energies of Th to Cm missed by up to 1 eV per atom.", "Without spin–orbit coupling, which lowers free atoms of Tl, Pb, Bi and Po, the cohesive energy is too high.", "The density takes Pu's mass number as 244.", "A label such as Tl1 counts that element's sites, in the structure's order.", "Our list of phases has no other structure of this formula, so none was compared.", "r²SCAN leaves the 4f electron of trivalent Ce at the Fermi level, which can make an insulator a metal. A partly filled 4f shell has several states in r²SCAN, and a calculation can end in one that is up to 0.1 eV per atom above the lowest.", "A partly filled 5f shell has several states in r²SCAN, and a calculation can end in one that is up to 0.1 eV per atom above the lowest, with another gap and another ranking of the magnetic orders.", "The moments on plutonium are the spins alone, without the orbital moment, which opposes the spin and is usually as large or larger. The real moments on plutonium, and their order, may be quite different, or they may vanish. With five 5f electrons plutonium's real moment is about 1 μB at most, and with six it is zero, so a larger spin here doesn't mean a larger real moment.", "Plutonium has no stable isotope, so this crystal is radioactive.", "r²SCAN+rVV10 can choose the wrong magnetic order, or give one to a crystal that really has none.", "The moment on Ce is the spin alone, without the orbital moment, which opposes the spin and is usually larger."], "structure": {"cell": {"a": 7.179, "b": 4.163, "c": 7.753, "beta": 108.08}, "sites": [["Tl", "1a", 0, 0, 0], ["Tl", "1e", 0.5, 0.5, 0], ["Ce", "1f", 0, 0.5, 0.5], ["Pu", "1g", 0.5, 0, 0.5], ["S", "2m", 0.2398, 0, 0.7054], ["S", "2n", 0.2705, 0.5, 0.2972]], "relaxed_in": "r²SCAN+rVV10", "before_relaxation": {"source": "a calculated one from the Alexandria database", "space_group": "P2/m", "cell": {"a": 7.164, "b": 4.135, "c": 7.833, "beta": 107.76}, "sites": [["Tl", "1a", 0, 0, 0], ["Tl", "1e", 0.5, 0.5, 0], ["Ce", "1f", 0, 0.5, 0.5], ["Pu", "1g", 0.5, 0, 0.5], ["S", "2m", 0.2347, 0, 0.6993], ["S", "2n", 0.2704, 0.5, 0.3044]]}}, "values": {"formation_energy_eV_per_atom": -1.596, "energy_above_hull_meV_per_atom": 1, "cohesive_energy_eV_per_atom": 4.73, "band_gap_eV": 0.34, "gap_is_direct": true, "least_direct_gap_eV": 0.34, "density_g_per_cm3": 6.94, "volume_Å3_per_atom": 27.53, "magnetic_order": "antiferromagnetic", "kind_of_order_is_decided_in_this_method": true, "net_moment_μB_per_formula_unit": 0.0, "formation_energy_with_spin_orbit_eV_per_atom": -1.548, "band_gap_with_spin_orbit_eV": 0.37, "dimensions_of_bonding": 3, "is_polar": false, "nearest_neighbours_Å": {"Pu–S": 2.81, "Ce–S": 2.85, "Tl–S": 3.22}, "neighbours": {"Tl1": "6 S at 3.26 Å [TlS₆ octahedron, angles 79 to 101°]", "Tl2": "6 S at 3.22 Å [TlS₆ octahedron, angles 79 to 101°]", "Ce": "6 S at 2.85 Å [CeS₆ octahedron, angles 85 to 95°]", "Pu": "6 S at 2.81 Å [PuS₆ octahedron, angles 85 to 95°]", "S1": "1 Pu at 2.81 Å, 2 Ce at 2.85 Å and 3 Tl (2 at 3.22 and 1 at 3.26 Å)", "S2": "2 Pu at 2.81 Å, 1 Ce at 2.85 Å and 3 Tl (1 at 3.22 and 2 at 3.26 Å)"}, "lowest_mixture_of_other_formulas": [{"formula": "TlCeS2", "space_group": "R-3m", "share_of_atoms": 0.5, "formation_energy_eV_per_atom": -1.677, "structure_is_by_analogy": true}, {"formula": "TlPuS2", "space_group": "R-3m", "share_of_atoms": 0.5, "formation_energy_eV_per_atom": -1.515, "structure_is_from": "Alexandria"}], "energy_above_that_mixture_meV_per_atom": 1}, "notes_on_the_results": {"notes": ["Through its 6 S, Tl1 shares edges with 6 Tl, 4 Ce and 2 Pu, and corners with 6 Pu. Through its 6 S, Tl2 shares edges with 6 Tl, 2 Ce and 4 Pu, and corners with 6 Ce. Through its 6 S, Ce shares edges with 6 Tl, 2 Ce and 4 Pu, and corners with 6 Tl. Through its 6 S, Pu shares edges with 6 Tl, 4 Ce and 2 Pu, and corners with 6 Tl.", "The formation energy is relative to hcp Tl, fcc Ce, distorted δ-Pu (not its usual form, antiferromagnetic in r²SCAN+rVV10, unlike the real metal) and orthorhombic S₈.", "Its gap is called direct or indirect in the zone of the magnetic cell, which is twice as large as the crystal's primitive cell and folds its bands. r²SCAN puts the filled 5f levels of plutonium too high and the empty ones too low, so the real gap may be much wider than r²SCAN's.", "Spin–orbit coupling changes the gap by at most a third, and on average narrows the direct gaps by under a third of the least one, so the bands are taken not to be inverted by it."]}, "run_times": {"relaxation_and_ground_state": ["The learned potential PET-OMat, first guess at the structure, which DFT may not use (8 atoms): 7 s on 4 vCPUs (Intel Xeon).", "r²SCAN+rVV10 single point, 5 runs (8 atoms, spin-polarised): from 2.3 min (96 k-points, light settings) to 3.0 min (100 k-points, light settings) on 4 vCPUs, summing to 14 min.", "r²SCAN+rVV10 single point, 7 runs (spin-polarised): from 86 s (16 atoms, 48 k-points, light settings) to 15 min (16 atoms, 96 k-points) on 16 vCPUs (Intel Xeon), summing to 31 min.", "r²SCAN+rVV10 relaxation, with its SCF unconverged, 3 runs (spin-polarised): from 2.0 min (8 atoms, 168 k-points) to 9.9 min (16 atoms, 100 k-points) on 16 vCPUs, summing to 15 min.", "r²SCAN+rVV10 relaxation, 2 runs (8 atoms, 168 k-points, spin-polarised): 80 s (2 steps) and 13 min (8 steps) on 16 vCPUs (Intel Xeon).", "r²SCAN+rVV10 relaxation, 2 runs (16 atoms, spin-polarised): 9.2 min (48 k-points, 5 steps) and 21 min (100 k-points, 2 steps) on 32 vCPUs (Intel Xeon).", "r²SCAN+rVV10 single point with band energies, 4 runs (16 atoms, spin-polarised): from 9.5 min (36 k-points, bands at 14 k-points) to 17 min (100 k-points, bands at 197 k-points) on 16 vCPUs (Intel Xeon), summing to 55 min.", "r²SCAN+rVV10+SOC single point with band energies, with its SCF unconverged, 2 runs (16 atoms, 36 k-points): 25 min (with a search for the band edges over many further k-points) and 27 min (bands at 14 k-points) on 16 vCPUs (Intel Xeon).", "r²SCAN+rVV10+SOC single point with band energies, 2 runs (16 atoms, 36 k-points): 42 min (bands at 14 k-points) and 76 min (with a search for the band edges over many further k-points) on 16 vCPUs (Intel Xeon).", "Together these used 93 vCPU-hours."]}}